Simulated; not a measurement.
{"formula": "KEu2I5", "space_group": "P2_1/c", "property": "Mössbauer parameters", "of": {"nucleus": "151Eu"}, "method": {"name": "r²SCAN+rVV10", "program": "dft", "known_error": "In our tests its isomer shifts missed 26 measured ones by 1.3 mm/s on average, of a range of 14."}, "notes": ["The parameters are for atoms at rest. Velocities are for the γ ray of 21.54 keV. The coupling is eQVzz, for the ground level's tabulated quadrupole moment Q of +903 mb (Stone, IAEA, INDC(NDS)-0833, 2021). A site's number counts its element's sites in the structure's order.", "The isomer shift is against EuF₃, from the density at the nucleus by a straight line that is fitted to the measured shifts of 26 sites. It spreads the shifts of Eu(II) about half as widely again as they are measured. For Eu(III) it has held only in oxides and a fluoride. Beside Cl and Br, r²SCAN left that ion partly divalent, and its shift 4 mm/s too low. We haven't compared this nucleus's calculated couplings with measured ones.", "Spin–orbit coupling is left out, which can move the gradients at and beside Eu and I. In our tests it moved some heavy elements' by next to nothing, and Bi's in Bi₂Se₃ by over half.", "The gradients are those of the magnetic state, whose order, uneven filling of the orbitals or slight distortion can give a site a gradient or an asymmetry that the structure's symmetry forbids.", "Where the asymmetry is near 1, the signs and Vzz's axis say little.", "The line was fitted to shifts from −13.6 to +0.8 mm/s, so one outside that range may be further off.", "The remaining notes are on the crystal's structure and ground state.", "r²SCAN can make the volume of a compound of divalent Eu 5% too small.", "r²SCAN puts europium's filled 4f states too high, so the real gap may be much wider than r²SCAN's.", "With spin–orbit coupling a gap in r²SCAN+rVV10 is usually too narrow, so it needn't be nearer the real one than the gap without.", "r²SCAN+rVV10 can choose the wrong magnetic order, or give one to a crystal that really has none."], "caution": "The crystal's structure or ground state is in some doubt; see the notes after the results.", "structure": {"cell": {"a": 9.832, "b": 8.87, "c": 14.114, "beta": 89.97}, "sites": [["K", "4e", 0.0055, 0.0461, 0.1709], ["Eu", "4e", 0.2494, 0.5768, 0.0057], ["Eu", "4e", 0.4972, 0.5267, 0.32], ["I", "4e", 0.0407, 0.1744, 0.4119], ["I", "4e", 0.2652, 0.6901, 0.7817], ["I", "4e", 0.2762, 0.1662, 0.6824], ["I", "4e", 0.2783, 0.5401, 0.5019], ["I", "4e", 0.4578, 0.1634, 0.402]], "relaxed_in": "r²SCAN+rVV10", "starting_structure": "a calculated one from the Materials Project"}, "values": {"sites": {"Eu1": {"isomer_shift_mm_per_s": -13.8, "quadrupole_coupling_mm_per_s": -5.08, "Vzz_1e21_V_per_m2": -4.04, "asymmetry": 0.89, "Vzz_axis": "along a"}, "Eu2": {"isomer_shift_mm_per_s": -14.6, "quadrupole_coupling_mm_per_s": 4.48, "Vzz_1e21_V_per_m2": 3.57, "asymmetry": 0.64, "Vzz_axis": "at 61° to its shortest bond (to I)"}}, "mean_isomer_shift_mm_per_s": -14.2}, "ground_state": {"method": "r²SCAN+rVV10", "program": "dft", "energy_above_hull_meV_per_atom": 0, "magnetic_order": "ferromagnetic", "kind_of_order_is_decided_in_this_method": false}, "notes_on_the_results": {"notes": ["No hyperfine field is given, since in our tests at Eu and Gd its contact part was 3 to 8 times the whole measured field.", "The remaining notes are on the crystal's structure and ground state.", "The magnetic order is undecided, since the lowest states are too close to rank with confidence.", "The gap depends on the order: in r²SCAN+rVV10 and on the same k-points, another state, with opposed spins and no net moment, has a gap that is 0.06 eV wider.", "The ground state's band edges weren't searched for again with spin–orbit coupling, so its gap with that may be too wide."]}, "run_times": {"this_property": ["r²SCAN+rVV10 single point with electric field gradients (32 atoms, 48 k-points, spin-polarised): 4.8 min on 16 vCPUs (AMD EPYC)."]}}